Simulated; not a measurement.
{"material": "amorphous La₂Si₂O₇", "defect": "H in place of O", "method": "These results are calculated by density functional theory, in the hybrid HSE06 unless a key names another functional. The film is modelled by 6 periodic cells, with no surface, which were chosen from 8 for a low energy, a wide gap and few dangling bonds. First the learned potential PET-MAD-S 1.6 quenched them from the melt at about 70 K/ps, with springs to keep hot anions from pairing. r²SCAN then aged each by keeping whichever of over 100 local disturbances lowered it, and r²SCAN+rVV10 relaxed it to zero stress. Plain r²SCAN then relaxed its atoms once more. Each site is a random O atom of a cell. The film only relaxes about the defect, and isn't melted or annealed with it, so an impurity that was there during growth may be bonded otherwise. Our plane-wave PAW DFT code relaxed each charge at fixed volume and spin, first in r²SCAN (500 eV) from distorted starts and from the neighbouring charges' structures, and then in HSE06 (450 eV) from the best of those, at Γ. Spin–orbit coupling and zero-point motion are left out. Charged cells have Kumagai and Oba's correction, and vertical levels that of Gake et al., both in our own code, with the film's dielectric constants from perturbation theory in r²SCAN, at Γ in one to three of its cells.", "known_error": "In our tests, mostly on vacancies, H and main-group guests in oxides and nitrides, a site's thermodynamic level in HSE06 moved by 0.05 eV in VASP at the same structures (root mean square), by 0.2 in a cell four times as large, and by 0.2 with 60% more starts, which moved a mean of six sites by 0.1. Most hardly moved, and a few by 1 eV or more. Those starts moved HSE06's vertical levels by 0.4 eV, and formation energies in both HSE06 and r²SCAN by 0.2, apart from two sites in Si₃N₄. Where we compared them, HSE06's gaps of such cells lay from about 1.5 eV under measured ones (SiO₂ and AlN) to about 1 over (Nb₂O₅), so whether a level near an edge is in a real film's gap isn't settled.", "check_against_measurements": "In HSE06, eleven vertical levels in amorphous oxides were 0.9 eV from measured absorption, photoemission and detrapping energies (root mean square), which misses our bar of 0.6, though an absorption also has the attraction that these leave out. The error in a change was 1.2 eV, against 2.1 for predicting none. HSE06's thermodynamic levels in two silicate glasses failed against redox potentials in melts: under 80% of pairs were in order, and changes were worse than predicting none. A melt compensates each charge and these cells don't, and the errors follow the defect's charge, by about 1 eV for each unit.", "definitions": "A level is the Fermi level at which two relaxed charges are equal in energy, whatever barrier lies between them. A vertical level keeps the atoms of its first charge, and has no attraction between electron and hole. Each method's edges are its own highest filled and lowest empty levels of the same cell with nothing added. They can be tail states, and they and the film's own traps can lie on the miscoordinated atoms that a fast quench leaves. U is the level at which a charge gains an electron less that at which it loses one. It is given only at sites where every carrier is on or beside the defect, so its mean needn't be the difference of the mean levels. A carrier counts as spread if under about half of it lies in a sphere of 15 atoms' volume. So small a cell can't hold a shallow, hydrogen-like state. A state with no unpaired electron is spin-restricted. Each method has its own state of each charge, which is the lowest that it found, except that one with a spread carrier has to be 0.7 eV lower to count, and one with a carrier trapped elsewhere 0.5 eV. Charges that weren't tried can be lower, as the film itself can trap further carriers. A bond is any contact within 0.45 Å of the covalent radii's sum that no third atom bridges at over 80°. Formation energies have the Fermi level at the method's own valence edge, and exchange atoms with H₂ molecules and O₂ molecules. They leave out what the glass itself gained, where undoing the defect shows a gain.", "charges_tried": ["+1", "0", "−1"], "sites": 6, "levels": [{"charges": "+1/0", "above_valence_edge_in_hse06_ev": {"mean": 5.08, "standard_deviation": 0.37, "sites": 6}, "below_conduction_edge_in_hse06_ev": {"mean": 0.76, "standard_deviation": 0.19, "sites": 6}, "above_valence_edge_by_site_in_hse06_ev": [5.52, 5.22, 5.3, 4.72, 4.53, 5.19], "above_valence_edge_in_r2scan_ev": {"mean": 4.19, "standard_deviation": 0.34, "sites": 6}, "notes_on_hse06": ["At 1 of the 6 sites the spin changes on the atoms beside the H, and hardly on the H itself."]}, {"charges": "0/−1", "above_valence_edge_in_hse06_ev": {"mean": 3.9, "standard_deviation": 0.47, "sites": 6}, "below_conduction_edge_in_hse06_ev": {"mean": 1.93, "standard_deviation": 0.4, "sites": 6}, "above_valence_edge_by_site_in_hse06_ev": [4.14, 3.9, 3.93, 3.6, 3.23, 4.62], "above_valence_edge_where_all_carriers_are_on_or_beside_the_defect_in_hse06_ev": {"mean": 3.89, "standard_deviation": 0.22, "sites": 4}, "above_valence_edge_in_r2scan_ev": {"mean": 3.27, "standard_deviation": 0.35, "sites": 6}, "notes_on_hse06": ["At 2 of the 6 sites a carrier lies mainly on the film's atoms beyond the defect's first neighbours at charge −1, in a trap that the film has anyway or that the defect made."]}, {"charges": "+1/−1", "above_valence_edge_in_hse06_ev": {"mean": 4.49, "standard_deviation": 0.4, "sites": 6}, "below_conduction_edge_in_hse06_ev": {"mean": 1.34, "standard_deviation": 0.27, "sites": 6}, "above_valence_edge_by_site_in_hse06_ev": [4.83, 4.56, 4.62, 4.16, 3.88, 4.9], "above_valence_edge_where_all_carriers_are_on_or_beside_the_defect_in_hse06_ev": {"mean": 4.54, "standard_deviation": 0.28, "sites": 4}, "above_valence_edge_in_r2scan_ev": {"mean": 3.73, "standard_deviation": 0.31, "sites": 6}, "notes_on_hse06": ["At 2 of the 6 sites a carrier lies mainly on the film's atoms beyond the defect's first neighbours at charge −1, in a trap that the film has anyway or that the defect made."]}], "vertical_levels": [{"from_charge": "0", "to_charge": "+1", "above_valence_edge_in_hse06_ev": {"mean": 2.91, "standard_deviation": 0.63, "sites": 6}, "below_conduction_edge_in_hse06_ev": {"mean": 2.93, "standard_deviation": 0.6, "sites": 6}, "above_valence_edge_by_site_in_hse06_ev": [2.82, 3.09, 3.13, 2.26, 2.23, 3.91]}, {"from_charge": "0", "to_charge": "−1", "above_valence_edge_in_hse06_ev": {"mean": 5.69, "standard_deviation": 0.31, "sites": 5}, "below_conduction_edge_in_hse06_ev": {"mean": 0.16, "standard_deviation": 0.22, "sites": 5}, "above_valence_edge_by_site_in_hse06_ev": [5.79, 5.76, 6.13, 5.42, 5.37, null], "notes_on_hse06": ["At 1 of the 6 sites it lies within the conduction band.", "At 1 of the 6 sites there is no value, as a carrier lay away from the defect, the orbital nearest the gap wasn't the defect's, the changed state wasn't found on it, or a calculation failed. The mean leaves such sites out."]}, {"from_charge": "−1", "to_charge": "0", "above_valence_edge_in_hse06_ev": {"mean": 2.01, "standard_deviation": 0.21, "sites": 4}, "below_conduction_edge_in_hse06_ev": {"mean": 3.92, "standard_deviation": 0.06, "sites": 4}, "above_valence_edge_by_site_in_hse06_ev": [2.28, 2.02, 1.93, 1.79, null, null], "notes_on_hse06": ["At 2 of the 6 sites there is no value, as a carrier lay away from the defect, the orbital nearest the gap wasn't the defect's, the changed state wasn't found on it, or a calculation failed. The mean leaves such sites out."]}], "u_by_charge_in_hse06_ev": {"0": {"mean": -1.29, "standard_deviation": 0.12, "sites": 4}}, "states_in_hse06": [{"charge": "+1", "sites_where_it_is_the_lowest_of_the_charges_tried_somewhere_in_the_gap": 6, "sites_by_unpaired_electrons": {"0": 6}, "bonds_of_the_added_H": {"La": {"mean_number": 1.5, "mean_length_angstrom": 2.48}, "Si": {"mean_number": 0.7, "mean_length_angstrom": 1.51}}, "formation_energy_in_hse06_ev": {"mean": 1.13, "standard_deviation": 0.57, "sites": 6}, "formation_energy_in_r2scan_ev": {"mean": 2.09, "standard_deviation": 0.52, "sites": 6}}, {"charge": "0", "sites_by_where_its_carriers_lie": {"on or beside the defect": 6}, "sites_where_it_is_the_lowest_of_the_charges_tried_somewhere_in_the_gap": 0, "sites_by_unpaired_electrons": {"1": 6}, "sites_by_element_with_most_spin": {"Si": 4, "H": 1, "La": 1}, "spin_on_the_added_H_where_the_state_has_unpaired_electrons": {"mean": 0.2, "standard_deviation": 0.05, "sites": 6}, "bonds_of_the_added_H": {"La": {"mean_number": 2.3, "mean_length_angstrom": 2.49}, "Si": {"mean_number": 0.8, "mean_length_angstrom": 1.65}}, "formation_energy_in_hse06_ev": {"mean": 6.2, "standard_deviation": 0.55, "sites": 6}, "formation_energy_in_r2scan_ev": {"mean": 6.28, "standard_deviation": 0.51, "sites": 6}}, {"charge": "−1", "sites_by_where_its_carriers_lie": {"on or beside the defect": 4, "some trapped elsewhere in the film": 2}, "sites_where_it_is_the_lowest_of_the_charges_tried_somewhere_in_the_gap": 6, "sites_by_unpaired_electrons": {"0": 6}, "the_guests_spin_and_bonds_are_of": "the 4 of these sites with no carrier elsewhere", "bonds_of_the_added_H": {"La": {"mean_number": 2.0, "mean_length_angstrom": 2.27}}, "formation_energy_in_hse06_ev": {"mean": 10.11, "standard_deviation": 0.56, "sites": 6}, "formation_energy_in_r2scan_ev": {"mean": 9.55, "standard_deviation": 0.46, "sites": 6}}], "film": {"cells": 6, "atoms_in_a_cell": {"La": 20, "O": 70, "Si": 20}, "atoms_of_all_its_cells_by_number_of_bonds_in_r2scan": {"La": {"6": 12, "7": 42, "8": 59, "9": 7}, "O": {"2": 26, "3": 247, "4": 147}, "Si": {"4": 120}}, "density_in_r2scan_rvv10_g_per_cm3": 4.7, "static_dielectric_constant_in_r2scan": 13.55, "electronic_dielectric_constant_in_r2scan": 3.26, "gap_in_hse06_ev": 5.83, "gap_in_r2scan_ev": 4.61, "cells_found_to_trap_one_hole_stably_with_nothing_added_in_hse06": "6 of 6", "level_of_that_hole_above_valence_edge_in_hse06_ev": {"mean": 1.02, "standard_deviation": 0.19, "sites": 6}, "cells_found_to_trap_one_electron_stably_with_nothing_added_in_hse06": "6 of 6", "level_of_that_electron_above_valence_edge_in_hse06_ev": {"mean": 5.15, "standard_deviation": 0.28, "sites": 6}}, "run_times": ["a batch of r²SCAN relaxations in our DFT code, 103 runs (110 atoms): 13 to 601 s each on 16 vCPUs (AMD EPYC, Intel Xeon).", "a batch of HSE06 relaxations in our DFT code, 36 runs (2 to 110 atoms): 13 to 501 s each on 16 vCPUs (AMD EPYC).", "a batch of HSE06 single points in our DFT code, 6 runs (110 atoms): 38 to 168 s each on 16 vCPUs (AMD EPYC)."]}